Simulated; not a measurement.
{"formula": "EuFe4P12", "space_group": "Im-3", "property": "shifts of the vibrations at Γ with pressure", "method": {"name": "harmonic modes at Γ, from force constants by displacements in r²SCAN, in cells with 2% less and more volume, with the shape and atoms relaxed, in the same magnetic order", "program": "The DFT code, with our own scripts for the modes and their slopes", "known_error": "In our only test on a metal, Sb, the slope was nearly twice the measured one, while in 14 insulators without moments, half of 62 measured slopes, all under 10 cm⁻¹ per GPa, were met within 0.4."}, "notes": ["A Grüneisen parameter is −d ln ν/d ln V, and a slope is that times the frequency over the bulk modulus, both at zero pressure and 0 K.", "In our tests, two codes' Grüneisen parameters differed by up to 0.15 for lines above 170 cm⁻¹, and mostly by up to 0.4 for those from 90 to 150, and none under 90 was compared. For a line near 90 cm⁻¹ that pressure softens fast, they were −5.9 and −4.4.", "In our tests on 20 non-magnetic metals in r²SCAN, 1.5 times the k-points along each axis changed the highest line's Grüneisen parameter by 3% or less in 18, and by 10 and 14% in the other two.", "The k-points can move a metal's low modes far: in our tests a denser mesh raised one by half in one metal, and made a large imaginary one real in another.", "The remaining notes are on the crystal's structure and ground state.", "r²SCAN puts Eu's filled 4f levels too high, which narrows the gap of a compound of divalent Eu or closes it, and its volume can be 5% too small.", "r²SCAN can give a metal moments that are too large, or that the real one lacks, and can choose the wrong order."], "caution": "Some of these results are doubtful; see the notes after them.", "structure": {"cell": {"a": 7.79}, "sites": [["Eu", "2a", 0, 0, 0], ["Fe", "8c", 0.25, 0.25, 0.25], ["P", "24g", 0, 0.1496, 0.3527]], "relaxed_in": "r²SCAN", "starting_structure": "a calculated one from the Materials Project"}, "values": {"highest_mode_slope_cm-1_per_GPa": 4.4, "highest_mode_gruneisen_parameter": 1.63, "least_gruneisen_parameter_of_modes_from_50_cm-1": 0.33, "modes": [{"frequency_cm-1": 116, "symmetry": "Tu", "allowed_in": "infrared", "gruneisen_parameter": 1.8, "slope_cm-1_per_GPa": 1.3, "kinetic_energy_and_motion": "Eu 77%"}, {"frequency_cm-1": 214, "symmetry": "Tu", "allowed_in": "infrared", "gruneisen_parameter": 0.65, "slope_cm-1_per_GPa": 0.9, "kinetic_energy_and_motion": "P 86%"}, {"frequency_cm-1": 234, "symmetry": "Au", "allowed_in": "neither Raman nor infrared", "gruneisen_parameter": 0.33, "slope_cm-1_per_GPa": 0.5, "kinetic_energy_and_motion": "Fe 74%, P 26%"}, {"frequency_cm-1": 260, "symmetry": "Tu", "allowed_in": "infrared", "gruneisen_parameter": 0.89, "slope_cm-1_per_GPa": 1.5, "kinetic_energy_and_motion": "P 62%, Fe 38%"}, {"frequency_cm-1": 266, "symmetry": "Eu", "allowed_in": "neither Raman nor infrared", "gruneisen_parameter": 1.0, "slope_cm-1_per_GPa": 1.7, "kinetic_energy_and_motion": "Fe 74%, P 26%"}, {"frequency_cm-1": 266, "symmetry": "Tg", "allowed_in": "Raman", "gruneisen_parameter": 0.71, "slope_cm-1_per_GPa": 1.2, "kinetic_energy_and_motion": "P 100%"}, {"frequency_cm-1": 299, "symmetry": "Tg", "allowed_in": "Raman", "gruneisen_parameter": 1.04, "slope_cm-1_per_GPa": 2.0, "kinetic_energy_and_motion": "P 100%"}, {"frequency_cm-1": 301, "symmetry": "Tu", "allowed_in": "infrared", "gruneisen_parameter": 1.79, "slope_cm-1_per_GPa": 3.4, "kinetic_energy_and_motion": "Fe 69%, P 31%; stretches Fe–P"}, {"frequency_cm-1": 333, "symmetry": "Tu", "allowed_in": "infrared", "gruneisen_parameter": 1.84, "slope_cm-1_per_GPa": 3.9, "kinetic_energy_and_motion": "Fe 59%, P 41%; stretches Fe–P"}, {"frequency_cm-1": 333, "symmetry": "Tg", "allowed_in": "Raman", "gruneisen_parameter": 1.66, "slope_cm-1_per_GPa": 3.5, "kinetic_energy_and_motion": "P 100%; stretches Fe–P"}, {"frequency_cm-1": 353, "symmetry": "Eg", "allowed_in": "Raman", "gruneisen_parameter": 1.47, "slope_cm-1_per_GPa": 3.3, "kinetic_energy_and_motion": "P 100%; stretches P–P"}, {"frequency_cm-1": 357, "symmetry": "Tg", "allowed_in": "Raman", "gruneisen_parameter": 1.81, "slope_cm-1_per_GPa": 4.1, "kinetic_energy_and_motion": "P 100%; stretches Fe–P"}, {"frequency_cm-1": 361, "symmetry": "Ag", "allowed_in": "Raman", "gruneisen_parameter": 1.37, "slope_cm-1_per_GPa": 3.2, "kinetic_energy_and_motion": "P 100%; stretches P–P"}, {"frequency_cm-1": 374, "symmetry": "Tu", "allowed_in": "infrared", "gruneisen_parameter": 2.15, "slope_cm-1_per_GPa": 5.1, "kinetic_energy_and_motion": "Fe 54%, P 46%; stretches Fe–P"}, {"frequency_cm-1": 375, "symmetry": "Au", "allowed_in": "neither Raman nor infrared", "gruneisen_parameter": 1.54, "slope_cm-1_per_GPa": 3.7, "kinetic_energy_and_motion": "P 74%, Fe 26%; stretches Fe–P"}, {"frequency_cm-1": 384, "symmetry": "Tu", "allowed_in": "infrared", "gruneisen_parameter": 1.28, "slope_cm-1_per_GPa": 3.1, "kinetic_energy_and_motion": "P 84%, Fe 16%; stretches P–P"}, {"frequency_cm-1": 386, "symmetry": "Eu", "allowed_in": "neither Raman nor infrared", "gruneisen_parameter": 1.6, "slope_cm-1_per_GPa": 3.9, "kinetic_energy_and_motion": "P 74%, Fe 26%; stretches Fe–P"}, {"frequency_cm-1": 406, "symmetry": "Tu", "allowed_in": "infrared", "gruneisen_parameter": 1.35, "slope_cm-1_per_GPa": 3.5, "kinetic_energy_and_motion": "P 86%; stretches P–P"}, {"frequency_cm-1": 406, "symmetry": "Eg", "allowed_in": "Raman", "gruneisen_parameter": 1.77, "slope_cm-1_per_GPa": 4.6, "kinetic_energy_and_motion": "P 100%; stretches P–P"}, {"frequency_cm-1": 423, "symmetry": "Ag", "allowed_in": "Raman", "gruneisen_parameter": 1.63, "slope_cm-1_per_GPa": 4.4, "kinetic_energy_and_motion": "P 100%; stretches P–P"}], "bulk_modulus_GPa": 157}, "ground_state": {"method": "r²SCAN", "program": "dft", "energy_above_hull_meV_per_atom": 0, "magnetic_order": "ferrimagnetic"}, "notes_on_the_results": {"notes": ["If it's really a metal, free electrons largely hide the infrared lines.", "A separate calculation of its harmonic spectrum, by frozen waves, found no imaginary mode at its own wavevectors."]}, "run_times": {"this_property": ["r²SCAN relaxation in a fixed cell, 3 runs (17 atoms, 8×8×8 k-mesh, spin-polarised): from 19 s (2 steps) to 29 s (3 steps) on 16 vCPUs (AMD EPYC), summing to 69 s.", "r²SCAN finite-difference Γ-point phonons with their ground state, 3 runs (17 atoms, 8×8×8 k-mesh, spin-polarised): 6.0 to 16 min each on 16 vCPUs, summing to 36 min.", "Together these used 9.9 vCPU-hours."]}}